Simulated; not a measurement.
{"formula": "RhIrSi", "space_group": "F-43m", "property": "band gap", "method": {"name": "HSE06, without phonons or spin–orbit coupling", "program": "dft", "known_error": "In our tests HSE06 closed several narrow gaps, of up to 0.3 eV, and an optical one of 0.75 eV. A zero can also be false where the real crystal has a lower symmetry."}, "values": {"band_gap_eV": 0.0, "band_gap_with_spin_orbit_eV": null}, "structure": {"cell": {"a": 5.592}, "sites": [["Rh", "4a", 0, 0, 0], ["Ir", "4b", 0.5, 0.5, 0.5], ["Si", "4c", 0.25, 0.25, 0.25]], "relaxed_in": "r²SCAN", "starting_structure": "a calculated one from the Alexandria database"}, "ground_state": {"method": "r²SCAN", "program": "dft", "energy_above_hull_meV_per_atom": 30, "band_gap_eV": 0.0, "band_gap_with_spin_orbit_eV": 0.0, "magnetic_order": "none"}, "notes_on_the_results": {"notes": ["HSE06 with spin–orbit coupling wasn't run, since so plain a metal would have no gap with it either."]}, "run_times": {"this_property": ["HSE06 single point with band energies (3 atoms, 7×7×7 k-mesh, bands at 5 k-points): 9 s on 16 vCPUs (AMD EPYC)."]}}